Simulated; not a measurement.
{"formula": "HgZn3S4", "space_group": "P-43m", "property": "Raman spectrum", "method": {"name": "harmonic modes at Γ, from force constants, Born charges and Raman tensors by perturbation theory in r²SCAN, with Placzek's formula for a powder's areas at 532 nm and 300 K, off resonance", "program": "The DFT code, with our own scripts for the modes, their symmetries and their areas", "known_error": "In our tests on 40 insulators, half of 110 measured Raman lines were met within 1.4%, and nine in ten within 7%; the line of largest area was the one that is measured strongest in 8 of 10 crystals (whose spectra we took from memory), and no efficiency was set against a measured one."}, "notes": ["Strongest means of largest area. Widths aren't calculated, and a narrow line may stand taller.", "Only a few kinds of bond are examined in naming a mode's motion, so it may also stretch others.", "Polar modes are given at their transverse frequencies, with only the Raman area that is scattered within about 15 cm⁻¹ of those. Their longitudinal and oblique waves scatter at other frequencies, and are left out of the lines, the total and the shares.", "Stability away from Γ wasn't calculated.", "The values leave out spin–orbit coupling.", "The remaining notes are on the crystal's structure and ground state.", "The gap in r²SCAN is typically 20 to 30% too narrow, by our tests."], "caution": "Some of these results are doubtful; see the notes after them.", "structure": {"cell": {"a": 5.52}, "sites": [["Hg", "1a", 0, 0, 0], ["Zn", "3c", 0, 0.5, 0.5], ["S", "4e", 0.2644, 0.2644, 0.2644]], "relaxed_in": "r²SCAN", "starting_structure": "a calculated one from the Alexandria database"}, "values": {"lines_allowed_by_symmetry": 6, "strongest_line_cm-1": 318, "strongest_line_percent_of_area": 65, "strongest_line_efficiency_1e-9_per_cm_per_sr": 450, "total_efficiency_1e-9_per_cm_per_sr": 690, "lines": [{"frequency_cm-1": 48, "symmetry": "T2", "area_percent_of_strongest": null, "kinetic_energy_and_motion": "Hg 49%, Zn 36%"}, {"frequency_cm-1": 186, "symmetry": "T2", "area_percent_of_strongest": 2, "kinetic_energy_and_motion": "Zn 84%"}, {"frequency_cm-1": 246, "symmetry": "T2", "area_percent_of_strongest": 18, "kinetic_energy_and_motion": "S 70%, Zn 28%; stretches Zn–S"}, {"frequency_cm-1": 298, "symmetry": "T2", "area_percent_of_strongest": 32, "kinetic_energy_and_motion": "S 84%; stretches Zn–S"}, {"frequency_cm-1": 309, "symmetry": "E", "area_percent_of_strongest": 3, "kinetic_energy_and_motion": "S 100%; stretches Zn–S"}, {"frequency_cm-1": 318, "symmetry": "A1", "area_percent_of_strongest": 100, "kinetic_energy_and_motion": "S 100%"}], "optical_modes_by_where_symmetry_allows_them": {"Raman": "A1 + E", "Raman and infrared": "4T2", "neither Raman nor infrared": "2T1"}, "mean_electronic_permittivity": 6.12}, "ground_state": {"method": "r²SCAN", "program": "dft", "energy_above_hull_meV_per_atom": 25, "magnetic_order": "none"}, "notes_on_the_results": {"notes": ["Its lines under 50 cm⁻¹ aren't counted among the strongest, in the shares or in the efficiencies. They lie close to the laser's own line, and their areas go nearly as the inverse square of an unsure frequency. As calculated, and in percent of the strongest line above 50 cm⁻¹, the area is 282 at 48 cm⁻¹.", "In the vibration at 318 cm⁻¹, with the largest move of an atom taken as 0.1 Å, the first-order changes of length include +0.03 Å for Zn–S (2.35 Å long) and −0.10 Å for Hg–S (2.53 Å long).", "With a least direct gap of only 1.73 eV in r²SCAN, the Raman strengths are rough, and in our test a gap of 1.2 eV gave ZnO the wrong strongest line. They grow fast as a gap narrows, so any error in the gap shows in them, and a laser of 2.33 eV that is near the real gap, or above it, gives other strengths, by resonance."]}, "run_times": {"this_property": ["r²SCAN DFPT Γ-point phonons, permittivity and Born charges with their ground state (8 atoms, 5×5×5 k-mesh, further k-points of its own for the field's response): 23 s on 16 vCPUs (AMD EPYC).", "r²SCAN DFPT Raman tensors and χ⁽²⁾ with their ground state (8 atoms, 4×4×4 k-mesh, 7×7×7 k-mesh for the density and further k-points of its own for the field's response): 39 s on 16 vCPUs (AMD EPYC).", "Together these used 17 vCPU-minutes."]}}